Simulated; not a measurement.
{"formula": "Cs2RbPb2Cl7", "space_group": "I4/mmm", "property": "refractive index and optical absorption", "method": {"name": "r²SCAN with spin–orbit coupling, by independent particles, with the shift that would give HSE06's gap without the coupling, and without excitons, local fields or phonons", "program": "dft", "known_error": "In our tests it missed 15 measured gaps of compounds of Tl, Pb or Bi by 0.4 eV on average, mostly too low, and eight refractive indices were 4% too high."}, "notes": ["Each transition is smeared by 0.1 eV, which limits how well an onset is placed.", "If this is a halide perovskite, its gap with the coupling is far too narrow: in our tests by 0.5 eV with germanium, and in static cubic cells by 1.1 to 2.1 with tin and 1.5 with lead.", "The remaining notes are on the crystal's structure and ground state.", "Without spin–orbit coupling, the gap in r²SCAN+rVV10 of a halide of Tl or Pb is typically about 10% too narrow.", "With spin–orbit coupling a gap in r²SCAN+rVV10 is usually too narrow, so it needn't be nearer the real one than the gap without."], "values": {"refractive_index_at_long_wavelengths": 1.87, "electronic_permittivity": 3.51, "refractive_index_at_589_nm": 2.08, "refractive_index_at_589_nm_by_polarisation": {"across c": 2.13, "along c": 1.96}, "birefringence_at_long_wavelengths": 0.037, "birefringence_at_589_nm": 0.174, "abbe_number": null, "onset_of_direct_absorption_at_1_per_μm_eV": 2.14, "onset_above_band_gap_eV": 0.0, "onset_of_direct_absorption_at_10_per_μm_eV": 3.5, "direct_absorption_at_589_nm_per_μm": 0, "efficiency_of_an_ideal_solar_cell_0.5_μm_thick_by_direct_absorption_percent": 18.9}, "structure": {"cell": {"a": 5.593, "c": 28.097}, "sites": [["Cs", "4e", 0, 0, 0.1791], ["Rb", "2a", 0, 0, 0], ["Pb", "4e", 0, 0, 0.3994], ["Cl", "2b", 0, 0, 0.5], ["Cl", "4e", 0, 0, 0.2988], ["Cl", "8g", 0, 0.5, 0.0926]], "relaxed_in": "r²SCAN+rVV10", "starting_structure": "a calculated one from the Alexandria database"}, "ground_state": {"method": "r²SCAN+rVV10", "program": "dft", "energy_above_hull_meV_per_atom": 49, "magnetic_order": "none"}, "notes_on_the_results": {"notes": ["Every transition is moved up by 0.35 eV, which without the coupling would make the least direct gap 3.17 eV, as in HSE06. The coupling narrows r²SCAN's least direct gap by 1.03 eV, to 1.79 eV, which the shift makes 2.14 eV. It narrows r²SCAN's band gap by 1.03 eV, and the same change turns the 3.17 eV in HSE06 into 2.14 eV.", "Some polarisation reaches 1 per μm at 2.14 eV, and at 2.47 eV all of them do, a spread of 0.34 eV. By axis, it is first reached at 2.14 eV across c and 2.47 eV along c.", "Up to 9 eV, the mean ε₂, smoothed by 0.1 eV, has peaks of 1.8 at 3.8 eV, 3.1 at 5.3 eV and 2.3 at 8.1 eV.", "The mean index rises by 0.0298 from 656 to 486 nm, for an Abbe number of 36.2, which doesn't count, since the crystal absorbs at or near those wavelengths.", "Sunlight (AM1.5G) offers 11.7 mA/cm² above the band gap of 2.14 eV, of which a film 500 nm thick on a mirror, with no reflection at its front, absorbs 11.2. With only the radiative loss of a perfect absorber with that gap, a film's efficiency would be 18.9%.", "Without the coupling, by the same functional and shift, absorption would reach 1 per μm at 3.17 eV, which is at its band gap of 3.17 eV; the spread between polarisations would be 0.56 eV; the index at 589 nm would be 1.90; the Abbe number would be 13.4; a film's efficiency would be 3.0%."]}, "run_times": {"this_property": ["r²SCAN single point, 2 runs (12 atoms): 5 s (25 k-points) and 11 s (100 k-points) on 4 vCPUs.", "r²SCAN single point with band energies, 2 runs (12 atoms, 25 k-points): 14 s (bands at 7 k-points) and 24 s (bands at 29 k-points) on 4 vCPUs (Intel Xeon).", "HSE06 single point with band energies (12 atoms, 25 k-points, bands at 2 k-points): 13 s on 16 vCPUs (Intel Xeon).", "r²SCAN+SOC single point with band energies (12 atoms, 25 k-points, with a search for the band edges over many further k-points): 9 s on 16 vCPUs (Intel Xeon).", "r²SCAN+SOC single point with independent-particle optics (12 atoms, 49 k-points, 3,136-point k-mesh for the optics, 254 bands): 6.4 min on 16 vCPUs (AMD EPYC).", "r²SCAN single point with independent-particle optics (12 atoms, 49 k-points, 3,136-point k-mesh for the optics, 127 bands): 69 s on 16 vCPUs (Intel Xeon).", "r²SCAN single point with independent-particle optics (12 atoms, 49 k-points, 127 bands, k·p interpolation between the k-points): 30 s on 4 vCPUs (Intel Xeon).", "Together these used 2.2 vCPU-hours."]}}